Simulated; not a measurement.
{"formula": "Sc2ZrTiP4", "space_group": "P2/m", "property": "electric field gradients and quadrupole couplings", "method": {"name": "r²SCAN", "program": "dft", "known_error": "In our tests on 74 crystals, 83 quadrupole couplings of various elements lay typically 10% from the measured ones, and within 25% four times in five, though small ones can be far off."}, "notes": ["The gradients are for atoms at rest. Vzz is the tensor's principal value of largest size. A coupling is the size of eQVzz/h, for the isotope's tabulated quadrupole moment Q (Stone, IAEA, INDC(NDS)-0833, 2021). A site's number counts its element's sites in the structure's order."], "caution": "Some of these results are doubtful; see the notes after them.", "structure": {"cell": {"a": 6.375, "b": 3.687, "c": 6.429, "beta": 109.36}, "sites": [["Sc", "1a", 0, 0, 0], ["Sc", "1e", 0.5, 0.5, 0], ["Zr", "1f", 0, 0.5, 0.5], ["Ti", "1g", 0.5, 0, 0.5], ["P", "2m", 0.2564, 0, 0.7466], ["P", "2n", 0.2605, 0.5, 0.2591]], "relaxed_in": "r²SCAN", "starting_structure": "a calculated one from the Alexandria database"}, "values": {"sites": {"Sc1": {"Vzz_1e21_V_per_m2": 0.33, "asymmetry": 0.09, "Vzz_axis": "at 48° to its shortest bond (to P)", "isotope": "45Sc", "quadrupole_coupling_size_MHz": 1.75, "highest_NQR_line_MHz": 0.374}, "Sc2": {"Vzz_1e21_V_per_m2": 0.45, "asymmetry": 0.06, "Vzz_axis": "at 44° to its shortest bond (to P)", "isotope": "45Sc", "quadrupole_coupling_size_MHz": 2.37, "highest_NQR_line_MHz": 0.508}, "Zr": {"Vzz_1e21_V_per_m2": -1.32, "asymmetry": 0.49, "isotope": "91Zr", "quadrupole_coupling_size_MHz": 5.63, "highest_NQR_line_MHz": 1.62}, "Ti": {"Vzz_1e21_V_per_m2": -0.82, "asymmetry": 0.42, "isotope": "49Ti", "quadrupole_coupling_size_MHz": 4.92, "highest_NQR_line_MHz": 1.04}, "P1": {"Vzz_1e21_V_per_m2": 1.1, "asymmetry": 0.25}, "P2": {"Vzz_1e21_V_per_m2": -1.1, "asymmetry": 0.11}}}, "ground_state": {"method": "r²SCAN", "program": "dft", "energy_above_hull_meV_per_atom": 48, "magnetic_order": "none"}, "notes_on_the_results": {"notes": ["At Zr, Ti, P1 and P2, a coarser mesh of k-points may change the gradient by up to a quarter, or by 0.04 × 10²¹ V/m² where it is small."]}, "run_times": {"this_property": ["r²SCAN single point with electric field gradients, 2 runs (8 atoms): 11 s (1,296 k-points) and 25 s (2,662 k-points) on 16 vCPUs (AMD EPYC)."]}}